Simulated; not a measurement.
{"formula": "Zn2NCl", "space_group": "Pna2_1", "property": "effective masses", "method": {"name": "r²SCAN without spin–orbit coupling or phonons, as the bare bands' conductivity masses, averaged over each edge's carriers at 300 K", "program": "The DFT code and BoltzTraP2 26.3.1", "known_error": "In our tests against HSE06 with spin–orbit coupling, r²SCAN's mean masses were 8% off for the electrons of 12 semiconductors and 13% off for the holes of nine, which were mostly too light."}, "notes": ["A carrier's mass is the harmonic mean over directions.", "The distance to the next band is the least at one k-point, among the states within 0.1 eV of the edge.", "The remaining notes are on the crystal's structure and ground state.", "The gap in r²SCAN is typically 20 to 30% too narrow, by our tests."], "structure": {"cell": {"a": 6.116, "b": 7.416, "c": 5.952}, "sites": [["Zn", "4a", 0.016, 0.025, 0], ["Zn", "4a", 0.1092, 0.6668, 0.1918], ["N", "4a", 0.0821, 0.1289, 0.725], ["Cl", "4a", 0.0856, 0.6147, 0.735]], "relaxed_in": "r²SCAN", "starting_structure": "a calculated one from the Materials Project"}, "values": {"electron_mass_mₑ": 0.29, "electron_masses_by_direction_mₑ": {"along b": 0.28, "along c": 0.29, "along a": 0.31}, "electron_density_of_states_mass_mₑ": 0.28, "effective_density_of_conduction_states_at_300_K_per_cm3": 3.8e+18, "conduction_bottom_at": "Γ", "distance_to_the_next_conduction_band_eV": 1.87, "hole_mass_mₑ": 1.7, "hole_masses_by_direction_mₑ": {"along a": 0.82, "along b": 3.0, "along c": 5.7}, "hole_density_of_states_mass_mₑ": 2.8, "effective_density_of_valence_states_at_300_K_per_cm3": 1.1e+20, "valence_top_at": "Γ", "distance_to_the_next_valence_band_eV": 0.03}, "ground_state": {"method": "r²SCAN", "program": "dft", "energy_above_hull_meV_per_atom": 0, "magnetic_order": "none"}, "run_times": {"this_property": ["r²SCAN single point with band energies, 2 runs (16 atoms, 36 k-points): 25 s (bands at 1 k-point) and 41 s (bands at 45 k-points) on 4 vCPUs (Intel Xeon).", "r²SCAN single point with band energies, 5 runs (16 atoms, 36 k-points): from 10 s (bands at 67 k-points) to 51 s (bands at 182 k-points) on 16 vCPUs, summing to 3.1 min.", "BoltzTraP2, band interpolation and Boltzmann transport (16 atoms, 5 bands, 519 irreducible k-points): 16 s on 4 vCPUs (AMD EPYC).", "Together these used 55 vCPU-minutes."]}}